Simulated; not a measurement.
{"formula": "CaNi2GeP", "space_group": "I4mm", "property": "relaxed structure and formation energy", "method": {"name": "r²SCAN", "program": "dft", "known_error": "On compounds other than oxides and halides in our tests, it missed measured formation enthalpies by 0.06 eV per atom and volumes by 1.6% on average. Its competing phases and elements may have used any of our builds. Put on one zero, their energies agreed within 0.13 meV per atom in nine of ten, but about one magnetic run in fifty ended in another state."}, "notes": ["A learned potential took the relaxation's first steps, and DFT finished it. No distortion of lower symmetry was looked for, except any that an order of spins or orbitals brings, so the crystal may be unstable against one.", "The hull is built from a list of measured and predicted phases of these elements, in the same method. Most of those were relaxed by a learned potential and then loosely by DFT, which in a few left the potential's cell as it was.", "In our tests the cohesive energies of 22 transition metals missed by 0.4 eV per atom on average, and a compound carries its elements' errors in proportion.", "The states at the Fermi level are averaged over about 0.1 eV.", "Our list of phases has no other structure of this formula, so none was compared."], "structure": {"cell": {"a": 3.965, "c": 9.684}, "sites": [["Ca", "2a", 0, 0, 0], ["Ni", "4b", 0, 0.5, 0.2408], ["Ge", "2a", 0, 0, 0.3714], ["P", "2a", 0, 0, 0.6308]], "relaxed_in": "r²SCAN", "before_relaxation": {"source": "a calculated one, made by putting other elements into a structure from the Materials Project or the Crystallography Open Database and relaxing it with the learned potential PET-OMat", "space_group": "I4mm", "cell": {"a": 3.99, "c": 9.743}, "sites": [["Ca", "2a", 0, 0, 0], ["Ni", "4b", 0, 0.5, 0.2404], ["Ge", "2a", 0, 0, 0.3732], ["P", "2a", 0, 0, 0.6297]]}}, "values": {"formation_energy_eV_per_atom": -0.751, "energy_above_hull_meV_per_atom": 0, "cohesive_energy_eV_per_atom": 4.48, "band_gap_eV": 0.0, "states_at_fermi_level_per_eV_per_atom": 0.58, "unenhanced_sommerfeld_coefficient_mJ_per_K2_per_mol_of_atoms": 1.37, "density_g_per_cm3": 5.7, "volume_Å3_per_atom": 15.22, "magnetic_order": "none", "dimensions_of_bonding": 3, "is_polar": true, "nearest_neighbours_Å": {"Ni–P": 2.25, "Ni–Ge": 2.35, "Ca–Ni": 3.06}, "neighbours": {"Ca": "8 Ni (4 at 3.06 and 4 at 3.20 Å), 4 Ge at 3.07 Å and 4 P at 3.08 Å [1 more P at 3.58 Å]", "Ni": "2 P at 2.25 Å, 2 Ge at 2.35 Å, 4 Ni at 2.80 Å and 4 Ca (2 at 3.06 and 2 at 3.20 Å)", "Ge": "4 Ni at 2.35 Å, 1 P at 2.51 Å and 4 Ca at 3.07 Å [1 more Ca at 3.60 Å]", "P": "4 Ni at 2.25 Å, 1 Ge at 2.51 Å and 4 Ca at 3.08 Å"}, "shortest_distances_of_other_pairs_Å": {"Ca–Ca": 3.96, "Ge–Ge": 3.96}, "lowest_mixture_of_other_formulas": [{"formula": "CaNi2Ge2", "space_group": "I4/mmm", "share_of_atoms": 0.5, "formation_energy_eV_per_atom": -0.557, "structure_is_from": "the Materials Project"}, {"formula": "CaNi2P2", "space_group": "I4/mmm", "share_of_atoms": 0.5, "formation_energy_eV_per_atom": -0.927, "structure_is_from": "the Materials Project"}], "energy_above_that_mixture_meV_per_atom": -9}, "notes_on_the_results": {"notes": ["Through its 4 P, Ca shares edges with 4 Ca, and corners with 4 Ca (Ca–P–Ca 131°). That count leaves out Ni and Ge.", "The formation energy is relative to fcc Ca, ferromagnetic fcc Ni, diamond Ge and black P (measured enthalpies usually start from red P or else from white P, which lies higher).", "The relaxed crystal is itself among the listed phases, one from OQMD.", "No lower state came from starting with parallel or opposed spins. The first, coarse run had moments, which died in the relaxation."]}, "run_times": {"relaxation_and_ground_state": ["r²SCAN single point, 11 runs: from 6 s (5 atoms, 400 k-points, light settings) to 22 s (10 atoms, 200 k-points, spin-polarised, light settings) on 4 vCPUs (AMD EPYC), summing to 2.7 min.", "r²SCAN relaxation, 3 runs (5 atoms): from 16 s (1,125 k-points, 5 steps) to 29 s (512 k-points, spin-polarised, 6 steps) on 4 vCPUs (AMD EPYC), summing to 70 s.", "r²SCAN single point with band energies (5 atoms, 576 k-points, bands at 284 k-points): 32 s on 4 vCPUs (AMD EPYC).", "Together these used 17 vCPU-minutes."]}}